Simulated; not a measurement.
{"molecule": "Hf(OMe)4(SMe2)", "what": "How (dimethyl sulfide)tetramethoxohafnium ionises, takes up an electron and breaks into ions, in the gas", "formula": "C6H18HfO4S", "ligands": {"OMe": "methoxo", "SMe2": "dimethyl sulfide"}, "about": "Each species is calculated as one molecule in vacuum, in its lowest form found. Molecules are chosen to fill series, and some have never been made.", "series": ["The ions of M(OMe)4(SMe2), in the gas", "The ions of Hf(SMe2)X4, in the gas", "The ions of Hf(OMe)4L (L neutral), in the gas", "Ions by the loss of OMe from M(OMe)4(SMe2), in the gas", "Ions by the loss of X from Hf(SMe2)X4, in the gas", "Ions by the loss of OMe from Hf(OMe)4L (L neutral), in the gas", "Ions by the loss of SMe2 from M(OMe)4(SMe2), in the gas", "Ions by the loss of SMe2 from Hf(SMe2)X4, in the gas", "Ions by the loss of L from Hf(OMe)4L (L neutral), in the gas"], "method": {"program": "PySCF 2.15.1, with density fitting. Our own code converges most of its orbitals, by direct minimisation, moves the atoms, and does some of its sums in a faster order.", "structures": "Relaxed in ωB97X-D3(BJ) and def2-TZVP (def2-SVP on C and H past 12 atoms), with core potentials beyond Kr, and with diffuse s and p functions for an anion. Differences of its forces gave the harmonic vibrations. Hirshfeld's charges and spins rest on spherical, spin-restricted Hartree–Fock atoms in their ground configurations, with fractional fillings.", "search": "A neutral's shapes, conformers and spins were searched with the learned potential OrbMol-v2, and then with DFT. Each ion was relaxed in its likely spins, first in def2-SVP, from the neutral's structure, from forms that the potential proposed and, with up to 8 atoms, from stretched and bent ones. It's the lowest form that any start reached, even if its bonds changed. Other isomers weren't searched for, and may lie lower. For Hf(OMe)3(SMe2)⁻, a low form with other bonds that the search had passed over was then tried in ωB97M-V. DFT then also relaxed Hf(OMe)3(SMe2)⁻ from the potential's forms with an S–C bond of the dimethyl sulfide broken. No neutral had such a start, so an affinity to one of those forms includes the energy of its change of bonds. Whatever its spin, such a further form is given only if, with the shared terms, it's over 0.05 eV below the first in ωB97M-V, and below it in another functional too.", "energies": "Differences of single points on those structures, with all electrons and scalar relativity (X2C), in x2c-TZVPPall with diffuse s, p and d functions (on H, x2c-TZVPall with a diffuse s). Each electronic state is the lowest found in ωB97X-D3(BJ), and the other methods start from it. Open shells are unrestricted, and so is a singlet where that was found to lower it. The main method is ωB97M-V, whose VV10 term is added after convergence, and B2GP-PLYP is a double hybrid. Each species has the spin that is lowest in ωB97M-V, unless all three other functionals put another lower. PBE0, and r²SCAN more so, tend to spread a hole or an extra electron too widely, which makes such ions too stable. An anion counts only if it holds its electron, in ωB97M-V and at its own structure, since the energy of one that doesn't depends on the basis.", "shared_terms": "Every method's value includes the same spin–orbit shift, from two-component X2C with Boettger's screening, in a split-valence basis, with 30% exact and 70% non-collinear Slater exchange, whose spin part is scaled where a transition metal's spin would otherwise change. In tests that scaling itself lowered a state by up to 0.14 eV (2% of an ionisation energy), and which states had it isn't recorded. The shift can also miss much of a degenerate level's lowering, which matters most in small radicals of heavy metals. Adiabatic values and thresholds are for 0 K, with the same unscaled zero-point energies. Vertical ones have none. An affinity is positive where the anion lies below the neutral.", "neutrals_whose_search_was_refined_in_PBE0-D3(BJ)_in_dft": ["Hf(OMe)4(SMe2)", "OCH3", "Hf(OMe)4", "Me2S"]}, "checks_against_measurements": ["On 24 measured vertical ionisation energies of transition metals' compounds (d⁰ and d¹⁰ halides and oxides, metallocenes and two carbonyls), ωB97M-V is off by a mean of 0.22 eV (2.3%), which passes the limit of 5% that was set beforehand, as do its trends. It had no case like this one, so this counts as unchecked.", "On 23 measured adiabatic ionisation energies of transition metals' compounds (small oxides, carbonyls, Cp compounds and three monofluorides), ωB97M-V is off by a mean of 0.22 eV (2.9%), which passes the limit of 5% that was set beforehand, as do its trends. It had no case like this one, so this counts as unchecked.", "On 36 measured adiabatic electron affinities of transition metals' compounds (mostly oxides and carbonyls, with only two halides), ωB97M-V is off by a mean of 0.20 eV (9.8%), which passes the limit of 12% that was set beforehand, as do its trends. It had no case like this one, so this counts as unchecked.", "On 14 measured vertical detachment energies (two thirds of them of metal halides' closed-shell anions), ωB97M-V is off by a mean of 0.13 eV (2.7%), but that is too few to judge. It gave no value for 1 more. Its mean signed error is -2.0%, and its largest is 0.22 eV. Its differences between related molecules are 17% off, and 5 of the 5 that are clearly not zero have the right sign. The other methods' mean errors are PBE0-D3(BJ) 11.1% on 14, r²SCAN-D4 15.0% on 14, B2GP-PLYP-D3(BJ) 5.4% on 14, CCSD(T) 1.2% on 14.", "On 16 measured thresholds of dissociative ionisation (of halomethanes, three hydrides and three carbonyls), ωB97M-V is off by a mean of 0.25 eV (2.1%), which passes the limit of 3% that was set beforehand, as do its trends. It had no case like this one, so this counts as unchecked.", "Vertical affinities and the other thresholds have no check of their own."], "check_of_the_search": "120 of these molecules, of up to 25 atoms, were drawn at random and calculated again from other starts, with twice the search. Of 63 main-group ones, 59 kept their ionisation energies and adiabatic affinity within 0.05 eV (about 0.5% of an ionisation energy), and in 1 a value changed by over 0.2 eV or only one search found the ion. Of 57 with a transition metal, 54 kept their ionisation energies and adiabatic affinity within 0.05 eV (about 0.5% of an ionisation energy), and in none a value changed by over 0.2 eV or only one search found the ion.", "check_in_a_second_code": "Psi4 1.11 repeated ωB97M-V's single points for 56 small molecules drawn at random, from its own first guess and with no search for the electronic state. Of 99 adiabatic ionisation energies and affinities, 88 agree within 0.02 eV (about 0.2% of an ionisation energy, or 1% of an affinity), and 9 differ by over 0.1 eV. In 8 of those Psi4's total energies are the higher, as they would be if it stopped in a higher state. The median difference is 0.3 meV. ", "doubts": ["Some of these results are doubtful; see the notes after them."], "ionisation": {"vertical_ionisation_energy": {"eV": {"ωB97M-V": 8.97, "PBE0-D3(BJ)": 8.43, "r²SCAN-D4": 7.99, "B2GP-PLYP-D3(BJ)": 8.94}, "agreement": "They agree on its sign, and span 0.98 eV (11% of ωB97M-V's).", "of_which_eV": {"spin–orbit": 0.0}}, "adiabatic_ionisation_energy": {"the_ion_is": "rearranged", "eV": {"ωB97M-V": 7.91, "PBE0-D3(BJ)": 7.71, "r²SCAN-D4": 7.61, "B2GP-PLYP-D3(BJ)": 7.88}, "agreement": "They agree on its sign, and span 0.30 eV (4% of ωB97M-V's).", "of_which_eV": {"zero-point": 0.02, "spin–orbit": -0.01}}, "the_ion's_relaxation_from_the_neutral's_structure_in_ωB97M-V_eV": -1.08, "the_orbital_that_is_emptied_in_ωB97M-V": {"percent_on": {"S 3p": 49, "O 2p": 33, "H 1s": 11}, "rms_radius_Å": 2.4, "without_that_electron_it_is_a": "doublet"}, "notes": ["Hf(OMe)4(SMe2)⁺ has 1 stretched or broken Hf–S bond (3.83 Å). Without the long bond, its pieces are C4H12HfO4 (Hirshfeld charge +0.33) and C2H6S (Hirshfeld charge +0.67). They share the spin, and are closest at O and S (2.35 Å). DFT tends to favour such a sharing of the charge falsely.", "A spectrum is unlikely to show the adiabatic value, since that form is so unlike the neutral, and a barrier may lie between them."]}, "attachment": {"adiabatic_electron_affinity": {"the_ion_is": "loosely held pieces", "eV": {"ωB97M-V": 0.06, "PBE0-D3(BJ)": 0.04, "r²SCAN-D4": 0.28, "B2GP-PLYP-D3(BJ)": 0.04}, "agreement": "They leave its sign open, as one is within 0.05 eV of zero, and span 0.24 eV (400% of ωB97M-V's).", "of_which_eV": {"zero-point": 0.23, "spin–orbit": -0.03}}, "anion's_vertical_detachment_energy": {"the_ion_is": "loosely held pieces", "eV": {"ωB97M-V": 3.82, "PBE0-D3(BJ)": 3.63, "r²SCAN-D4": 3.5, "B2GP-PLYP-D3(BJ)": 3.78}, "agreement": "They agree on its sign, and span 0.32 eV (8% of ωB97M-V's).", "of_which_eV": {"spin–orbit": 0.0}}, "the_extra_electron's_orbital_in_the_relaxed_anion_in_ωB97M-V": {"percent_on": {"S 3p": 78, "C 2p": 13, "H 1s": 4}, "rms_radius_Å": 1.9, "note": "One of the two states is a broken-symmetry singlet, which can make this orbital too local.", "without_that_electron_it_is_a": "singlet"}, "notes": ["At the neutral's structure, Hf(OMe)4(SMe2)⁻ isn't bound in these calculations, so no vertical affinity is given.", "Hf(OMe)4(SMe2)⁻ has 1 stretched or broken C–S bond (3.29 Å). Without the long bond, its pieces are C5H15HfO4S (Hirshfeld charge -0.99) and CH3 (Hirshfeld charge -0.01).", "A spectrum is unlikely to show the adiabatic value, since that form is so unlike the neutral, and a barrier may lie between them.", "In the search's def2-SVP, the lowest form with the neutral's bonds is a doublet 1.0 eV higher, which may not be a minimum."]}, "breaking": {"a_threshold_is": "The least energy that an electron has to bring, for two parts at rest in their lowest forms. An ion can appear later than that, since no barrier or rate of breaking is calculated, and attachment happens only at the molecule's resonances, which aren't calculated either. A negative threshold means that the step gives out energy. To break a bond into neutrals or an ion pair, an electron usually has to excite the molecule first, which can take several eV more than the energy given. Only the breaks that are listed were calculated, and another, such as one within a ligand or the loss of H2 or HX, may need less.", "breaks": [{"parts": [{"species": "Hf(OMe)3(SMe2)", "name": "(dimethyl sulfide)trimethoxohafnium", "spins": {"Hf(OMe)3(SMe2)": "doublet", "Hf(OMe)3(SMe2)⁺": "singlet", "Hf(OMe)3(SMe2)⁻": "singlet"}, "in_ωB97M-V_eV": {"adiabatic ionisation energy": 4.13, "adiabatic electron affinity, to Hf(OMe)3(SMe2)⁻ (rearranged)": 3.43}, "notes": ["Hf(OMe)3(SMe2)⁻ has 1 stretched or broken C–S bond (4.18 Å) and 1 new Hf–C contact at a bonding distance (2.29 Å).", "In ωB97M-V a singlet form of Hf(OMe)3(SMe2)⁻ with its dimethyl sulfide whole, in loosely held pieces, lies 3.17 eV higher at 0 K, and gives an affinity of 0.27 eV. In the search's def2-SVP, the lowest form with the neutral's bonds is a singlet 3.7 eV above the lowest of all, and may not be a minimum."]}, {"species": "OCH3", "name": "methoxy radical", "spins": {"OCH3": "doublet", "OCH3⁺": "singlet", "OCH3⁻": "singlet"}, "in_ωB97M-V_eV": {"adiabatic ionisation energy, to OCH3⁺ (rearranged)": 7.17, "adiabatic electron affinity": 1.46}, "notes": ["OCH3⁺ has 1 stretched or broken C–H bond (1.89 Å) and 1 new O–H contact at a bonding distance (0.98 Å).", "In the search's def2-SVP, the lowest form with the neutral's bonds is a triplet 3.5 eV higher, which may not be a minimum."]}], "thresholds": [{"bond dissociation energy at 0 K": "Hf(OMe)4(SMe2) → Hf(OMe)3(SMe2) + OCH3", "eV": {"ωB97M-V": 5.13, "PBE0-D3(BJ)": 4.85, "r²SCAN-D4": 4.86, "B2GP-PLYP-D3(BJ)": 5.19}, "agreement": "They agree on its sign, and span 0.34 eV (7% of ωB97M-V's).", "of_which_eV": {"zero-point": -0.16, "spin–orbit": 0.03}}, {"dissociative ionisation": "e⁻ + Hf(OMe)4(SMe2) → Hf(OMe)3(SMe2)⁺ + OCH3 + 2 e⁻", "eV": {"ωB97M-V": 9.25, "PBE0-D3(BJ)": 9.02, "r²SCAN-D4": 9.05, "B2GP-PLYP-D3(BJ)": 9.24}, "agreement": "They agree on its sign, and span 0.23 eV (2% of ωB97M-V's).", "of_which_eV": {"zero-point": -0.09, "spin–orbit": 0.0}, "dissociation_energy_of_Hf(OMe)4(SMe2)⁺_into_these_in_ωB97M-V_eV": 1.34}, {"dissociative ionisation": "e⁻ + Hf(OMe)4(SMe2) → Hf(OMe)3(SMe2) + OCH3⁺ (rearranged) + 2 e⁻", "eV": {"ωB97M-V": 12.3, "PBE0-D3(BJ)": 12.22, "r²SCAN-D4": 12.3, "B2GP-PLYP-D3(BJ)": 12.36}, "agreement": "They agree on its sign, and span 0.14 eV (1% of ωB97M-V's).", "of_which_eV": {"zero-point": -0.05, "spin–orbit": 0.03}, "dissociation_energy_of_Hf(OMe)4(SMe2)⁺_into_these_in_ωB97M-V_eV": 4.39}, {"dissociative attachment": "e⁻ + Hf(OMe)4(SMe2) → Hf(OMe)3(SMe2)⁻ (rearranged) + OCH3", "eV": {"ωB97M-V": 1.69, "PBE0-D3(BJ)": 1.65, "r²SCAN-D4": 1.55, "B2GP-PLYP-D3(BJ)": 1.82}, "agreement": "They agree on its sign, and span 0.27 eV (16% of ωB97M-V's).", "of_which_eV": {"zero-point": -0.29, "spin–orbit": 0.05}, "dissociation_energy_of_Hf(OMe)4(SMe2)⁻_into_these_in_ωB97M-V_eV": 1.75}, {"dissociative attachment": "e⁻ + Hf(OMe)4(SMe2) → Hf(OMe)3(SMe2) + OCH3⁻", "eV": {"ωB97M-V": 3.66, "PBE0-D3(BJ)": 3.48, "r²SCAN-D4": 3.47, "B2GP-PLYP-D3(BJ)": 3.69}, "agreement": "They agree on its sign, and span 0.22 eV (6% of ωB97M-V's).", "of_which_eV": {"zero-point": -0.19, "spin–orbit": 0.03}, "dissociation_energy_of_Hf(OMe)4(SMe2)⁻_into_these_in_ωB97M-V_eV": 3.73}, {"ion pair": "e⁻ + Hf(OMe)4(SMe2) → Hf(OMe)3(SMe2)⁺ + OCH3⁻ + e⁻", "eV": {"ωB97M-V": 7.79, "PBE0-D3(BJ)": 7.65, "r²SCAN-D4": 7.66, "B2GP-PLYP-D3(BJ)": 7.74}, "agreement": "They agree on its sign, and span 0.14 eV (2% of ωB97M-V's).", "of_which_eV": {"zero-point": -0.12, "spin–orbit": 0.0}}]}, {"parts": [{"species": "Hf(OMe)4", "name": "tetramethoxohafnium", "spins": {"Hf(OMe)4": "singlet", "Hf(OMe)4⁺": "doublet", "Hf(OMe)4⁻": "doublet"}, "in_ωB97M-V_eV": {"adiabatic ionisation energy": 9.12, "adiabatic electron affinity": -0.78}}, {"species": "Me2S", "name": "dimethyl sulfide", "spins": {"Me2S": "singlet", "Me2S⁺": "doublet"}, "in_ωB97M-V_eV": {"adiabatic ionisation energy": 8.57}, "notes": ["No form of Me2S⁻ was found that holds its electron and lies less than 1 eV above Me2S, in ωB97X-D3(BJ) and without zero-point energy."]}], "thresholds": [{"bond dissociation energy at 0 K": "Hf(OMe)4(SMe2) → Hf(OMe)4 + Me2S", "eV": {"ωB97M-V": 0.42, "PBE0-D3(BJ)": 0.4, "r²SCAN-D4": 0.43, "B2GP-PLYP-D3(BJ)": 0.49}, "agreement": "They agree on its sign, and span 0.09 eV (21% of ωB97M-V's).", "of_which_eV": {"zero-point": -0.04, "spin–orbit": -0.02}}, {"dissociative ionisation": "e⁻ + Hf(OMe)4(SMe2) → Hf(OMe)4⁺ + Me2S + 2 e⁻", "eV": {"ωB97M-V": 9.54, "PBE0-D3(BJ)": 9.34, "r²SCAN-D4": 9.18, "B2GP-PLYP-D3(BJ)": 9.66}, "agreement": "They agree on its sign, and span 0.48 eV (5% of ωB97M-V's).", "of_which_eV": {"zero-point": -0.09, "spin–orbit": 0.0}, "dissociation_energy_of_Hf(OMe)4(SMe2)⁺_into_these_in_ωB97M-V_eV": 1.63}, {"dissociative ionisation": "e⁻ + Hf(OMe)4(SMe2) → Hf(OMe)4 + Me2S⁺ + 2 e⁻", "eV": {"ωB97M-V": 8.99, "PBE0-D3(BJ)": 8.84, "r²SCAN-D4": 8.81, "B2GP-PLYP-D3(BJ)": 9.01}, "agreement": "They agree on its sign, and span 0.20 eV (2% of ωB97M-V's).", "of_which_eV": {"zero-point": -0.09, "spin–orbit": -0.02}, "dissociation_energy_of_Hf(OMe)4(SMe2)⁺_into_these_in_ωB97M-V_eV": 1.07}, {"dissociative attachment": "e⁻ + Hf(OMe)4(SMe2) → Hf(OMe)4⁻ + Me2S", "eV": {"ωB97M-V": 1.19, "PBE0-D3(BJ)": 1.11, "r²SCAN-D4": 1.04, "B2GP-PLYP-D3(BJ)": 1.31}, "agreement": "They agree on its sign, and span 0.27 eV (23% of ωB97M-V's).", "of_which_eV": {"zero-point": -0.11, "spin–orbit": 0.05}, "dissociation_energy_of_Hf(OMe)4(SMe2)⁻_into_these_in_ωB97M-V_eV": 1.26}, {"ion pair": "e⁻ + Hf(OMe)4(SMe2) → Hf(OMe)4⁻ + Me2S⁺ + e⁻", "eV": {"ωB97M-V": 9.76, "PBE0-D3(BJ)": 9.55, "r²SCAN-D4": 9.42, "B2GP-PLYP-D3(BJ)": 9.83}, "agreement": "They agree on its sign, and span 0.41 eV (4% of ωB97M-V's).", "of_which_eV": {"zero-point": -0.15, "spin–orbit": 0.05}}]}], "notes": ["In ωB97M-V the lowest dissociative ionisation here is e⁻ + Hf(OMe)4(SMe2) → Hf(OMe)4 + Me2S⁺ + 2 e⁻, at 8.99 eV. It's the lowest in the other methods too.", "In ωB97M-V the lowest dissociative attachment here is e⁻ + Hf(OMe)4(SMe2) → Hf(OMe)4⁻ + Me2S, at 1.19 eV. It's the lowest in the other methods too."]}, "structures": [{"species": "Hf(OMe)4(SMe2)", "spin": "singlet", "in_ωB97X-D3(BJ)": {"parts": [{"part": "Hf", "count": 1, "Hirshfeld_charge_e": 0.75}, {"part": "OMe", "count": 1, "distances_Å": {"Hf–O": 1.956}, "Hirshfeld_charge_e": -0.25}, {"part": "OMe", "count": 1, "distances_Å": {"Hf–O": 1.938}, "Hirshfeld_charge_e": -0.22}, {"part": "OMe", "count": 1, "distances_Å": {"Hf–O": 1.973}, "Hirshfeld_charge_e": -0.25}, {"part": "OMe", "count": 1, "distances_Å": {"Hf–O": 1.983}, "Hirshfeld_charge_e": -0.25}, {"part": "SMe2", "count": 1, "distances_Å": {"Hf–S": 2.8}, "Hirshfeld_charge_e": 0.22}], "angles_degrees": {"O–Hf–O": [100, 103, 114, 116, 120], "O–Hf–S": [78, 80, 177]}, "zero_point_energy_eV": 6.642, "atoms_Å": "Hf 0.000 0.000 0.000; C -0.449 0.624 3.206; O 0.011 0.435 1.907; H -0.189 1.633 3.575; H -1.549 0.511 3.267; H -0.001 -0.112 3.899; C 3.164 -0.927 -0.196; O 1.817 -0.595 -0.314; H 3.785 -0.294 -0.856; H 3.520 -0.789 0.842; H 3.336 -1.981 -0.479; C -0.767 -2.828 -1.239; O -0.989 -1.581 -0.645; H -1.168 -3.641 -0.606; H 0.311 -3.020 -1.399; H -1.271 -2.890 -2.222; C 0.809 2.166 -2.150; O -0.052 1.554 -1.230; H 1.785 1.648 -2.207; H 1.000 3.219 -1.869; H 0.366 2.165 -3.163; C -2.507 2.548 0.607; S -2.667 0.780 0.343; C -3.236 0.750 -1.357; H -2.087 2.687 1.613; H -3.490 3.036 0.554; H -1.815 2.966 -0.136; H -2.522 1.295 -1.990; H -4.243 1.184 -1.435; H -3.259 -0.305 -1.659"}}, {"species": "Hf(OMe)4(SMe2)⁺", "spin": "doublet", "⟨S²⟩_in_ωB97M-V": 0.75, "starts_relaxed": {"by the learned potential": 39, "by DFT": 3}, "in_ωB97X-D3(BJ)": {"parts": [{"part": "Hf", "count": 1, "Hirshfeld_charge_e": 0.88, "Hirshfeld_spin": 0.01}, {"part": "OMe", "count": 1, "distances_Å": {"Hf–O": 2.042}, "Hirshfeld_charge_e": -0.09, "Hirshfeld_spin": 0.23}, {"part": "OMe", "count": 2, "distances_Å": {"Hf–O": 1.902}, "Hirshfeld_charge_e": -0.15, "Hirshfeld_spin": 0.0}, {"part": "OMe", "count": 1, "distances_Å": {"Hf–O": 1.932}, "Hirshfeld_charge_e": -0.17, "Hirshfeld_spin": 0.01}, {"part": "SMe2", "count": 1, "distances_Å": {"Hf–S": 3.833}, "Hirshfeld_charge_e": 0.67, "Hirshfeld_spin": 0.75}], "angles_degrees": {"O–Hf–O": [102, 107, 108, 110, 113, 115], "O–Hf–S": [31, 77, 98, 137]}, "zero_point_energy_eV": 6.665, "atoms_Å": "Hf 0.000 0.000 0.000; C -0.988 0.164 2.988; O -1.104 0.563 1.623; H -1.083 1.042 3.647; H -1.767 -0.571 3.244; H 0.002 -0.290 3.159; C 3.141 -0.614 0.822; O 1.789 -0.300 0.573; H 3.798 0.054 0.243; H 3.363 -0.487 1.893; H 3.349 -1.657 0.536; C -1.219 -2.765 -1.343; O -0.824 -1.556 -0.738; H -2.075 -3.197 -0.800; H -0.391 -3.492 -1.327; H -1.516 -2.589 -2.389; C -0.025 2.380 -2.275; O -0.236 1.506 -1.187; H 1.013 2.748 -2.280; H -0.701 3.249 -2.198; H -0.226 1.866 -3.228; C -2.348 3.190 0.908; S -3.153 1.680 1.390; C -3.502 0.920 -0.182; H -2.023 3.699 1.825; H -3.073 3.819 0.369; H -1.489 2.953 0.264; H -2.663 1.072 -0.875; H -4.413 1.380 -0.594; H -3.676 -0.150 -0.005"}}, {"species": "Hf(OMe)4(SMe2)⁻", "spin": "doublet", "⟨S²⟩_in_ωB97M-V": 0.75, "starts_relaxed": {"by the learned potential": 39, "by DFT": 4}, "in_ωB97X-D3(BJ)": {"parts": [{"part": "Hf", "count": 1, "Hirshfeld_charge_e": 0.7, "Hirshfeld_spin": 0.03}, {"part": "OMe", "count": 1, "distances_Å": {"Hf–O": 1.984}, "Hirshfeld_charge_e": -0.32, "Hirshfeld_spin": 0.0}, {"part": "OMe", "count": 1, "distances_Å": {"Hf–O": 2.004}, "Hirshfeld_charge_e": -0.34, "Hirshfeld_spin": 0.0}, {"part": "OMe", "count": 1, "distances_Å": {"Hf–O": 2.015}, "Hirshfeld_charge_e": -0.33, "Hirshfeld_spin": 0.01}, {"part": "OMe", "count": 1, "distances_Å": {"Hf–O": 2.027}, "Hirshfeld_charge_e": -0.35, "Hirshfeld_spin": 0.01}, {"part": "SMe2", "count": 1, "distances_Å": {"Hf–S": 2.577}, "Hirshfeld_charge_e": -0.37, "Hirshfeld_spin": 0.95}], "angles_degrees": {"O–Hf–O": [88, 91, 96, 100, 109, 164], "O–Hf–S": [82, 88, 111, 140]}, "zero_point_energy_eV": 6.416, "atoms_Å": "Hf 0.000 0.000 0.000; C 1.747 -2.077 1.521; O 1.108 -0.846 1.412; H 2.850 -1.956 1.531; H 1.491 -2.755 0.683; H 1.464 -2.586 2.465; C -1.200 2.843 1.086; O -0.358 1.771 0.866; H -1.091 3.237 2.118; H -2.264 2.564 0.948; H -0.984 3.687 0.395; C 0.029 -1.932 -2.555; O -0.056 -1.605 -1.216; H 0.644 -1.198 -3.117; H 0.493 -2.931 -2.700; H -0.972 -1.970 -3.038; C 1.558 2.210 -1.584; O 1.214 0.885 -1.360; H 1.356 2.852 -0.703; H 2.636 2.307 -1.831; H 0.993 2.641 -2.441; C -1.768 1.262 -2.313; S -2.512 -0.348 0.459; C -3.020 -1.794 -0.507; H -2.760 0.815 -2.388; H -1.640 2.189 -1.754; H -0.910 0.804 -2.808; H -3.079 -1.552 -1.580; H -4.016 -2.127 -0.173; H -2.305 -2.620 -0.391"}}], "notes_on_the_results": {"doubts": ["In ωB97M-V, Hf(OMe)4(SMe2) at the anion's structure is a mixture of spins (⟨S²⟩ is 0.80, against 0.00 for a pure singlet), and no energy is corrected for that."]}, "run_times": ["ωB97X-D3(BJ) relaxations of a neutral species, with its vibrations, and its single points in four functionals and with spin–orbit coupling, and its ions at that structure, its Hartree–Fock orbitals and its dipole in small fields, in PySCF, 3 runs (21 to 30 atoms): 1,127 to 3,659 s each on 16 vCPUs (AMD EPYC).", "search over the ions' shapes, conformers and spins, with the learned potential OrbMol-v2, 5 runs (5 to 30 atoms): 34 to 357 s each on 4 vCPUs (AMD EPYC).", "ωB97X-D3(BJ) relaxations of a cation, with its vibrations, and its single points in four functionals and with spin–orbit coupling, in PySCF, 3 runs (21 to 30 atoms): 958 to 4,053 s each on 16 vCPUs (AMD EPYC, Intel Xeon).", "ωB97X-D3(BJ) relaxations of an anion, with its vibrations, and its single points in four functionals and with spin–orbit coupling, in PySCF, 3 runs (21 to 30 atoms): 2,236 to 6,294 s each on 16 vCPUs (AMD EPYC, Intel Xeon).", "search over shapes, conformers and spins, with the learned potential OrbMol-v2 (25 atoms): 90 s on 4 vCPUs (AMD EPYC).", "ωB97X-D3(BJ) relaxations of an anion, with a single point in ωB97M-V, in PySCF (25 atoms): 206 s on 8 vCPUs (AMD EPYC).", "ωB97X-D3(BJ) relaxations of an anion, with its vibrations, and its single points in four functionals and with spin–orbit coupling, in PySCF (25 atoms): 2,001 s on 8 vCPUs (AMD EPYC).", "ωB97X-D3(BJ) relaxations of a neutral species, with its vibrations, and its single points in four functionals and with spin–orbit coupling, and its ions at that structure, its Hartree–Fock orbitals and its dipole in small fields, in PySCF, 2 runs (5 to 9 atoms): 64 to 157 s each on 4 vCPUs (AMD EPYC).", "ωB97X-D3(BJ) relaxations of a cation, with its vibrations, and its single points in four functionals and with spin–orbit coupling, in PySCF, 2 runs (5 to 9 atoms): 71 to 149 s each on 4 vCPUs (AMD EPYC).", "ωB97X-D3(BJ) relaxations of an anion, with its vibrations, and its single points in four functionals and with spin–orbit coupling, in PySCF (5 atoms): 70 s on 4 vCPUs (AMD EPYC).", "ωB97X-D3(BJ) relaxations of an anion, in PySCF (9 atoms): 109 s on 4 vCPUs (AMD EPYC).", "a repeat of two charges' ωB97M-V single points, for the orbital between them, in PySCF (30 atoms): 511 s on 16 vCPUs (AMD EPYC)."]}